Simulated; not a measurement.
{"formula": "Ta2MoMn", "space_group": "Pmma", "property": "orbital make-up of the electronic states", "method": {"name": "r²SCAN, with Löwdin's projections of the states", "program": "our DFT code", "known_error": "In our tests on 61 crystals, our DFT code and VASP agreed within 0.05 eV on a centre and 1 point on a share nine times in ten, but another choice of orbitals often changes a share by 10 to 60% of itself, and typically moves a centre by 0.1 eV, or by 0.3 for an early metal's d and 0.7 for a metal's p."}, "notes": ["Our DFT code projects the states on free atoms' orbitals, made orthogonal by Löwdin's method, and our own script averages over energy, so counts and shares are approximate.", "A shell's centre is the mean energy of the middle 80% of its filled states, over all its element's atoms, and its marks are the means around their 10% and 90% points. Its count includes its share of the bonds, so a formally empty shell has one too.", "Energies are from the Fermi level, and states are counted down to −12 eV, or −17 for Ta 5d and Mo 4d. A shell may have gaps between its marks, so its centre is a mean and needn't be a level. Weight in a distant band can pull a mark far out, and the centre too.", "Densities of states are of both spins, and are converged to about 5%, except beside narrow peaks and in dips. Those at the Fermi level are averaged over about 0.1 eV, so beside a steep edge they take in its tail.", "The rest of the states lies in shells that aren't named, such as most elements' outer s, or in no orbital, as between the atoms. Most metals' empty p shells aren't projected on, so their neighbours' counts and shares take in part of that weight.", "These states are calculated without spin–orbit coupling, which would split Ta 5d."], "structure": {"cell": {"a": 4.442, "b": 3.128, "c": 8.884}, "sites": [["Ta", "2e", 0.25, 0, 0.1156], ["Ta", "2e", 0.25, 0, 0.6332], ["Mo", "2f", 0.25, 0.5, 0.3698], ["Mn", "2f", 0.25, 0.5, 0.8808]], "relaxed_in": "r²SCAN", "starting_structure": "a calculated one from the Alexandria database"}, "values": {"filled_shells": {"Ta 5d": {"electrons_per_atom": 3.9, "centre_eV": -2.42, "lower_mark_eV": -4.3, "upper_mark_eV": -0.8}, "Mo 4d": {"electrons_per_atom": 5.4, "centre_eV": -2.21, "lower_mark_eV": -4.2, "upper_mark_eV": -0.6}, "Mn 3d": {"electrons_per_atom": 5.9, "centre_eV": -1.68, "lower_mark_eV": -3.4, "upper_mark_eV": -0.6}}, "states_at_the_fermi_level_per_eV_per_atom": 0.62, "mean_states_per_eV_per_atom_in_ranges_from_the_fermi_level": {"−1.5 to 0 eV": 1.26, "−0.3 to 0 eV": 0.57, "0 to 0.3 eV": 0.53, "0 to 1.5 eV": 0.66}, "shares_at_the_fermi_level_percent": {"Mo 4d": 33, "Mn 3d": 32, "Ta 5d": 20, "the rest": 15}, "states_at_the_fermi_level_per_eV_per_atom_of_its_element": {"Ta 5d": 0.25, "Mo 4d": 0.81, "Mn 3d": 0.8}}, "ground_state": {"method": "r²SCAN", "program": "our DFT code", "energy_above_hull_meV_per_atom": 49, "magnetic_order": "none"}, "notes_on_the_results": {"notes": ["Within 1.5 eV of the Fermi level the density of states, per eV and atom and averaged over about 0.1 eV, is highest (1.95) at −1.05 eV. It stays above half of that from −2.53 to −0.58 eV, which reaches beyond those 1.5 eV. Within 1.5 eV of the Fermi level it is lowest (0.26) at +0.80 eV."]}, "run_times": {"this_property": ["Our DFT code, r²SCAN single point with density of states (8 atoms, 352 k-points, 2,520-point k-mesh for the density of states): 37 s on 16 vCPUs (Intel Xeon)."]}}